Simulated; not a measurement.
{"formula": "Ag2S3", "space_group": "Fdd2", "property": "electronic permittivity and Born charges", "method": {"name": "HSE06 perturbation theory, with the ions held, on the structure from r²SCAN+rVV10", "program": "dft", "known_error": "In our tests of HSE06 on 19 crystals without moments, the electronic permittivity was typically 2% from the measured one, and at worst 35% too low."}, "notes": ["The indices and the reflectance, at normal incidence, hold well below the gap and above the vibrations, and the polarisability is by Clausius and Mossotti's relation. A single permittivity is a mean over directions, and the single index and the reflectance follow from the mean electronic permittivity. The principal indices are listed lowest first, and the birefringence is their spread.", "Tensors have x along a and y in the plane of a and b, and a Born tensor is that of the atom at its site's listed position, with a row for each direction of the field. An element's sites are numbered in the structure's order.", "The structure's stability wasn't tested in HSE06.", "The remaining notes are on the crystal's structure and ground state.", "r²SCAN+rVV10 puts Cu's and Ag's filled d levels too high, so such a compound's gap is typically 0.6 to 1.1 eV too narrow, and can close."], "caution": "Some of these results are doubtful; see the notes after them.", "structure": {"cell": {"a": 12.162, "b": 16.744, "c": 4.385}, "sites": [["Ag", "16b", 0.049, 0.2071, 0], ["S", "8a", 0, 0, 0.3305], ["S", "16b", 0.1077, 0.0624, 0.0461]], "relaxed_in": "r²SCAN+rVV10", "starting_structure": "a calculated one from the Alexandria database"}, "values": {"electronic_permittivity": 6.02, "refractive_index": 2.45, "principal_refractive_indices": [2.254, 2.392, 2.697], "birefringence": 0.443, "reflectance_below_the_gap": 0.177, "electronic_polarisability_Å3_per_formula_unit": 16.7, "electronic_permittivity_tensor": [[7.27, 0, 0], [0, 5.72, 0], [0, 0, 5.08]], "born_charges_e": [{"site": "Ag", "mean": 1.0, "tensor": [[1.18, 0, 0.2], [-0.1, 1.04, 0.03], [0.09, 0.01, 0.77]]}, {"site": "S1", "mean": 0.18, "tensor": [[0.7, 0.97, 0], [0.69, -0.15, 0], [0, 0, -0.01]]}, {"site": "S2", "mean": -1.09, "tensor": [[-1.53, -0.16, 0.39], [-0.24, -0.96, 0.23], [-0.1, -0.01, -0.77]]}]}, "ground_state": {"method": "r²SCAN+rVV10", "program": "dft", "energy_above_hull_meV_per_atom": 113, "magnetic_order": "none"}, "notes_on_the_results": {"notes": ["Where the gap without exact exchange is narrow or closed, as it is here, HSE06's electronic permittivity can be far off."]}, "run_times": {"this_property": ["HSE06 single point (10 atoms, 45 k-points): 28 s on 16 vCPUs (AMD EPYC).", "HSE06 DFPT permittivity and Born charges with their ground state (10 atoms, 45 k-points, further k-points of its own for the field's response): 63 s on 32 vCPUs (AMD EPYC).", "Together these used 41 vCPU-minutes."]}}